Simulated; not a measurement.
{"series": "The residual resistivity of Al3Zr (D023) with vacancies on sites of Al", "what_changes": "their number", "about": "These values are gathered from the members' own records, and the series may have further members that aren't given here. A pair of members is compared in the methods that have both. The methods disagree on it if two put it in opposite orders, each by more than any stated margin, and it's otherwise too close to tell if one is within that margin. Signs are counted likewise. A percentage is null where the mean size is within the margin. Agreement between methods doesn't show that they're right.", "quantities": [{"quantity": "the residual resistivity, in µΩ·cm", "methods_and_checks": ["The Kubo–Greenwood formula on plane-wave DFT in VASP, with our own extrapolation from an added scattering rate η to none, in three random supercells of about 200 sites, with their atoms at rest after relaxations by a learned potential and then PBEsol. The cells' scatter leaves a value unsure by several per cent or more, in all the methods alike, so close members' order is unsure. We didn't calculate whether a crystal would hold so much disorder. We compared about 680 of our results with about 3 defects for each 100 sites, in PBEsol, with the dilute limit by another method and program, which they needn't match exactly. In hosts with ample carriers, about 530 defects with no spin gave a median of 0.99 times that limit, with four fifths between 0.78 and 1.22 times, and all between 0.3 and 2.5. Another 70 weak scatterers, whose limit is under 5 µΩ·cm, gave 0.8 to 2.3 times, and 34 that were run with spin 0.2 to 1.9. In semimetals and other hosts with few carriers, 46 gave 0.1 to 3.3 times. That leaves out the cases that we call unresolved and ten whose guests lay in another place, and no larger amount was compared. The functionals share these errors, so their spread is no bound on them. This method narrowly passed its lab check on crystals. r²SCAN (or PBEsol, for three with moments) was off by a factor of 1.32 on average, where our limit for passing is 1.35, against the measured residual resistivities of 21 crystals with 2 to 26% of vacancies or solutes. It gave 0.6 to 1.3 times the measured value, but 3.5 times for one nitride whose perfect crystal is unstable. It put in the right order all ten pairs that differ only in amount, and whose measured values differ by over 20%. None had interstitials or exchanged atoms, and none was of NiAl, TiN, Ru, Mo, Rh or Ir."], "members": [{"member": "2.9 for each 100 of all its sites, which is 4% of its Al sites", "r²SCAN": 56.3, "PBEsol": 55.2, "LDA": 55.4}, {"member": "5.8 for each 100 of all its sites, which is 8% of its Al sites", "r²SCAN": 126.0, "PBEsol": 123.0, "LDA": 123.0}, {"member": "12.0 for each 100 of all its sites, which is 16% of its Al sites", "note": "A cell changed its shape by 3%, which a film's surroundings might not allow. A relaxation stopped early, with forces of up to 0.11 eV/Å and pressures of up to 0.2 GPa.", "r²SCAN": 180.0, "PBEsol": 172.0, "LDA": 172.0}], "agreement": {"margin": 2.0, "all methods": {"on_each_member's_sign": {"agree": 3, "disagree": 0}, "on_each_pair's_order": {"agree": 3, "disagree": 0}}, "PBEsol against r²SCAN": {"on_each_member's_sign": {"agree": 3, "disagree": 0}, "on_each_pair's_order": {"agree": 3, "disagree": 0}, "mean_difference": -4.03, "mean_absolute_difference_as_percent_of_the_mean_size": 3.3, "mean_absolute_difference_in_changes_between_members_as_percent_of_their_mean_size": 5.6}, "LDA against r²SCAN": {"on_each_member's_sign": {"agree": 3, "disagree": 0}, "on_each_pair's_order": {"agree": 3, "disagree": 0}, "mean_difference": -3.97, "mean_absolute_difference_as_percent_of_the_mean_size": 3.3, "mean_absolute_difference_in_changes_between_members_as_percent_of_their_mean_size": 5.7}}}]}